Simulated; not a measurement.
{"formula": "Ba3MgSb2O9", "space_group": "P6_3/mmc", "property": "relaxed structure and ground state", "method": {"name": "LDA", "program": "dft", "in_general": "The crystal is relaxed with density functional theory in a plane-wave PAW code, using LDA, the local density approximation, with spin. DFT starts from a learned potential's guess (PET-MAD or PET-OMat) where that lies near the starting structure, and from the starting structure too where the guess goes far. A few collinear magnetic orders are tried wherever a moment survives, and the relaxation keeps the starting symmetry unless such an order lowers it. All this is at 0 K, for perfectly ordered crystals, without zero-point energy, spin–orbit coupling, a Hubbard U or long-range dispersion forces.", "caveats": ["Its PAW files were made for PBE, and in tests two programs' LDA formation energies typically differed by 0.01 eV per atom, and by 0.02 in oxides."]}, "values": {"volume_Å3_per_atom": 13.69, "density_g_per_cm3": 6.66, "formation_energy_eV_per_atom": -2.627, "band_gap_eV": 3.23, "least_direct_gap_eV": 3.23, "magnetic_order": "none"}, "structure": {"cell": {"a": 5.763, "c": 14.273}, "sites": [["Ba", "2b", 0, 0, 0.25], ["Ba", "4f", "1/3", "2/3", 0.0891], ["Mg", "2a", 0, 0, 0], ["Sb", "4f", "1/3", "2/3", 0.6508], ["O", "6h", 0.5158, 0.0316, 0.25], ["O", "12k", 0.1675, 0.335, 0.5831]], "relaxed_in": "LDA", "starting_structure": "a measured one from the Crystallography Open Database", "before_relaxation": {"space_group": "P6_3/mmc", "cell": {"a": 5.844, "c": 14.409}, "sites": [["Ba", "2b", 0, 0, 0.25], ["Ba", "4f", "1/3", "2/3", 0.0911], ["Mg", "2a", 0, 0, 0], ["Sb", "4f", "1/3", "2/3", 0.6507], ["O", "6h", 0.5192, 0.0384, 0.25], ["O", "12k", 0.1695, 0.339, 0.5839]]}}, "measured": ["Measured at an unlisted temperature: a = 5.844 Å and c = 14.409 Å (Lufaso et al., Chemistry of Materials, 2005; COD 4000604). The relaxed volume is 3.7% smaller. In the measured cell, the relaxed fractional coordinates put every atom within 0.04 Å of its measured place."], "notes_on_the_results": {"notes": ["Relaxed Ba₃MgSb₂O₉: space group P6_3/mmc, 30 atoms in the primitive cell, 13.69 Å³ per atom, 6.66 g/cm³", "Neighbours: Ba1 has 12 O (6 at 2.89 and 6 at 2.91 Å) [BaO₁₂ anticuboctahedron]. Ba2 has 12 O (6 at 2.88, 3 at 2.93 and 3 at 2.96 Å) [BaO₁₂ cuboctahedron]. Mg has 6 O at 2.05 Å [MgO₆ octahedron]. Sb has 6 O (3 at 1.92 and 3 at 2.07 Å) [SbO₆ octahedron, angles 78 to 97°]. O1 has 2 Sb at 2.07 Å (86° apart) and 4 Ba (2 at 2.89 and 2 at 2.93 Å). O2 has 1 Sb at 1.92 Å, 1 Mg at 2.05 Å and 4 Ba (2 at 2.88, 1 at 2.91 and 1 at 2.96 Å). The shortest Sb–Sb distance is 2.83 Å, Ba–Sb 3.42 Å, Ba–Mg 3.56 Å and Mg–Sb 3.96 Å.", "Formation energy: −2.627 eV per atom, from bcc Ba (space group Im-3m), hcp Mg (space group P6_3/mmc), rhombohedral Sb (space group R-3m) and O₂ molecules.", "Magnetism: no moments survive from a start with parallel spins.", "Band gap (LDA): 3.23 eV, direct, at Γ."]}, "run_times": {"this_calculation": ["LDA single point, 2 runs (30 atoms): 26 s (32 k-points, spin-polarised) and 45 s (147 k-points) on 4 vCPUs (Intel Xeon).", "LDA relaxation (30 atoms, 32 k-points, 6 steps): 23 s on 4 vCPUs (Intel Xeon).", "LDA single point with band energies (30 atoms, 32 k-points, bands at 40 k-points): 17 s on 16 vCPUs (Intel Xeon).", "LDA single point with band energies (30 atoms, 32 k-points, bands at 3 k-points): 19 s on 4 vCPUs (Intel Xeon).", "Together these used 12 vCPU-minutes."]}}